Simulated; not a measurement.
{"formula": "Cd4MnS5", "space_group": "R3m", "property": "effective masses", "method": {"name": "r²SCAN+rVV10 without spin–orbit coupling or phonons, as the bare bands' conductivity masses, averaged over each edge's carriers at 300 K", "program": "The DFT code and BoltzTraP2 26.3.1", "known_error": "We have no test on magnets, whose masses depend strongly on the functional."}, "notes": ["A carrier's mass is the harmonic mean over directions.", "The distance to the next band is the least at one k-point, among the states within 0.1 eV of the edge.", "The masses are averaged over magnetic domains.", "The moments are held in their order, which a real crystal may have lost at 300 K. Another order, even of nearly the same energy, can halve or double a heavy mass.", "The magnetic cell is 4 times as large as the crystal's primitive cell. That folds the bands, so the next band can be the same one, brought from another wavevector.", "The remaining notes are on the crystal's structure and ground state.", "Without a U, the gap in r²SCAN+rVV10 of a compound with moments on an open d shell can be several times too narrow.", "r²SCAN+rVV10 can choose the wrong magnetic order, or give one to a crystal that really has none."], "caution": "The crystal's structure or ground state is in some doubt; see the notes after the results.", "values": {"electron_mass_mₑ": 0.2, "electron_masses_by_direction_mₑ": {"in the ab plane": 0.2, "along c": 0.22}, "electron_density_of_states_mass_mₑ": 0.2, "effective_density_of_conduction_states_at_300_K_per_cm3": 2.2e+18, "distance_to_the_next_conduction_band_of_its_spin_eV": 0.92, "hole_mass_mₑ": 1.9, "hole_masses_by_direction_mₑ": {"in the ab plane": 3.9, "along c": 0.94}, "hole_density_of_states_mass_mₑ": 3.2, "effective_density_of_valence_states_at_300_K_per_cm3": 1.4e+20, "distance_to_the_next_valence_band_of_its_spin_eV": 0.05}, "structure": {"cell": {"a": 4.093, "c": 50.169}, "sites": [["Cd", "3a", 0, 0, 0], ["Cd", "3a", 0, 0, 0.1972], ["Cd", "3a", 0, 0, 0.4013], ["Cd", "3a", 0, 0, 0.5987], ["Mn", "3a", 0, 0, 0.8003], ["S", "3a", 0, 0, 0.1466], ["S", "3a", 0, 0, 0.3509], ["S", "3a", 0, 0, 0.5482], ["S", "3a", 0, 0, 0.7524], ["S", "3a", 0, 0, 0.9496]], "relaxed_in": "r²SCAN+rVV10", "starting_structure": "a calculated one from the Materials Project"}, "ground_state": {"method": "r²SCAN+rVV10", "program": "dft", "energy_above_hull_meV_per_atom": 13, "magnetic_order": "antiferromagnetic"}, "notes_on_the_results": {"notes": ["The remaining notes are on the crystal's structure and ground state.", "Another structure of this formula, one from the Materials Project in space group Cm, lies 6 meV per atom below the crystal.", "A non-collinear magnetic order, of which none was calculated, is likely to be lower.", "In its magnetic order, a distortion shifts atoms by up to 0.01 Å, which is averaged out in the structure that is given."]}, "run_times": {"this_property": ["r²SCAN+rVV10 single point with band energies, 9 runs (40 atoms, 128 k-points, spin-polarised): from 56 s (bands at 1 k-point) to 17 min (bands at 257 k-points) on 16 vCPUs, summing to 85 min.", "BoltzTraP2, band interpolation and Boltzmann transport (40 atoms, 16 bands, 540 irreducible k-points): 16 s on 4 vCPUs (AMD EPYC).", "Together these used 23 vCPU-hours."]}}